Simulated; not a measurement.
{"formula": "Cu2GaAlTe4", "space_group": "I-42m", "property": "Seebeck coefficient against doping and temperature", "of": {"carriers": "electrons"}, "method": {"name": "Boltzmann equation at a constant relaxation time, on HSE06's bands with spin–orbit coupling, as our own script fitted them to its levels and r²SCAN's", "program": "The DFT code and BoltzTraP2 26.3.1", "known_error": "In our tests on 16 doped crystals with gaps under 1 eV in r²SCAN, it missed 66 measured coefficients by 20 μV/K in the median, and nine in ten by under 70."}, "notes": ["BoltzTraP2 interpolated the bands from 181 k-points that symmetry leaves distinct, and misses further points near the edges by about 1 meV.", "Each mass is that of one parabolic band with as many electrons and the same conductivity or Seebeck coefficient. Those are of the electrons alone, and count the undoped crystal's own among them.", "The values without an axis are for grains of all orientations side by side.", "While one sign of carrier conducts, the coefficient depends on how the relaxation time changes with energy, and not on its length. The second set of values has scattering in proportion to the density of states, which in doped crystals missed measurements by more, nearly always falling short, and sometimes had the wrong sign.", "Doping only moves the Fermi level in the static crystal's bands, which is crude at 10²¹ per cm³. Phonon drag and polarons are left out, and whether the crystal can be so doped or so heated isn't calculated.", "The remaining notes are on the crystal's structure and ground state.", "r²SCAN+rVV10 puts Cu's and Ag's filled d levels too high, so such a compound's gap is typically 0.6 to 1.1 eV too narrow, and can close.", "With spin–orbit coupling a gap in r²SCAN+rVV10 is usually too narrow, so it needn't be nearer the real one than the gap without."], "caution": "Some of these results are doubtful; see the notes after them.", "values": {"net_doping_per_cm3": [1e+18, 1e+19, 1e+20, 1e+21], "seebeck_coefficient_microvolt_per_K": {"300 K": [-362, -179, -58, null], "600 K": [-463, -270, -112, null], "900 K": [-507, -332, -159, null]}, "seebeck_coefficient_with_scattering_by_density_of_states_microvolt_per_K": {"300 K": [-306, -128, -24, null], "600 K": [-397, -206, -54, null], "900 K": [-442, -256, -84, null]}, "seebeck_coefficient_by_axis_microvolt_per_K": {"a": {"300 K": [-366, -181, -60, null], "600 K": [-466, -274, -115, null], "900 K": [-514, -337, -166, null]}, "c": {"300 K": [-355, -174, -54, null], "600 K": [-455, -262, -101, null], "900 K": [-487, -316, -139, null]}}, "conductivity_over_relaxation_time_1e18_per_ohm_m_s": {"300 K": [0.12, 1.2, 11, null], "600 K": [0.12, 1.2, 11, null], "900 K": [0.11, 1.1, 10, null]}, "conductivity_over_relaxation_time_by_axis_1e18_per_ohm_m_s": {"a": {"300 K": [0.13, 1.3, 13, null], "600 K": [0.13, 1.3, 12, null], "900 K": [0.13, 1.2, 11, null]}, "c": {"300 K": [0.11, 1.0, 8.9, null], "600 K": [0.098, 0.96, 8.2, null], "900 K": [0.089, 0.84, 7.2, null]}}, "undoped_seebeck_coefficient_microvolt_per_K": {"600 K": -284, "900 K": -198}, "undoped_seebeck_coefficient_with_scattering_by_density_of_states_microvolt_per_K": {"600 K": -508, "900 K": -367}, "undoped_seebeck_coefficient_by_axis_microvolt_per_K": {"a": {"600 K": -321, "900 K": -234}, "c": {"600 K": -194, "900 K": -107}}, "undoped_conductivity_over_relaxation_time_1e18_per_ohm_m_s": {"600 K": 0.00079, "900 K": 0.027}, "undoped_conductivity_over_relaxation_time_by_axis_1e18_per_ohm_m_s": {"a": {"600 K": 0.00084, "900 K": 0.029}, "c": {"600 K": 0.0007, "900 K": 0.023}}, "undoped_carriers_of_each_sign_per_cm3": {"600 K": 4400000000000000.0, "900 K": 1.6e+17}, "fermi_level_above_the_conduction_band_bottom_eV": {"300 K": [-0.04, 0.03, 0.19, null], "600 K": [-0.14, -0.02, 0.17, null], "900 K": [-0.27, -0.09, 0.14, null]}, "conductivity_mass_in_electron_masses": {"300 K": [0.23, 0.23, 0.25, null], "600 K": [0.24, 0.24, 0.26, null], "900 K": [0.26, 0.26, 0.28, null]}, "seebeck_mass_in_electron_masses": {"300 K": [0.36, 0.37, 0.43, null], "600 K": [0.4, 0.4, 0.44, null], "900 K": [0.43, 0.44, 0.48, null]}, "highest_power_factor_over_relaxation_time_1e10_W_per_m_K2_s": {"300 K": 4.5, "600 K": 14, "900 K": 29}, "doping_at_that_power_factor_per_cm3": {"300 K": 3e+19, "600 K": 8e+20, "900 K": 9e+20}, "seebeck_coefficient_at_that_power_factor_microvolt_per_K": {"300 K": -104, "600 K": -51, "900 K": -72}, "with_a_coefficient_of_at_least_100_microvolt_per_K": {"highest_power_factor_over_relaxation_time_1e10_W_per_m_K2_s": {"600 K": 14, "900 K": 27}, "doping_at_that_power_factor_per_cm3": {"600 K": 9e+19, "900 K": 3e+20}, "seebeck_coefficient_at_that_power_factor_microvolt_per_K": {"600 K": -120, "900 K": -101}}, "gap_of_these_bands_eV": 0.88}, "structure": {"cell": {"a": 5.981, "c": 12.055}, "sites": [["Cu", "4d", 0, 0.5, 0.25], ["Ga", "2a", 0, 0, 0], ["Al", "2b", 0, 0, 0.5], ["Te", "8i", 0.2496, 0.2496, 0.3683]], "relaxed_in": "r²SCAN+rVV10", "starting_structure": "a calculated one from the Alexandria database"}, "ground_state": {"method": "r²SCAN+rVV10", "program": "dft", "energy_above_hull_meV_per_atom": 9, "magnetic_order": "none"}, "notes_on_the_results": {"notes": ["The bands are r²SCAN's, corrected by a fit to HSE06's own levels at 37 k-points. Near the edges the fit misses a point that is left out of it by about 4 meV, on average.", "The bands have a gap of 0.88 eV, against a gap of 0.38 eV in r²SCAN with spin–orbit coupling. HSE06 was made self-consistent on a thin k-mesh, which can widen a narrow gap by about 0.05 eV.", "Within 0.3 eV of their bottom, the conduction bands have minima at the zone-boundary point k = (0.5, 0.5, 0) (2 valleys) and at Γ (one valley, 0.10 eV higher). Here k is in the reciprocal axes of the conventional cell. Valleys with a barrier of under 15 meV between them count as one.", "The undoped crystal's own electrons and holes change the coefficient by 10 μV/K or more up to 10¹⁸ per cm³ at 900 K, and the second set's often at heavier doping and lower temperature too. Those values hang on the gap, and on giving electrons and holes the same relaxation time.", "The undoped values hang on the gap, and the coefficient above all on the assumption that electrons and holes have the same relaxation time. At 600 K they hold only for a perfect crystal, since a real one's defects can outnumber so few carriers. At 300 K the gap is too wide for the sums to give them.", "A null Seebeck coefficient at one doping is where the Fermi level would lie over 0.5 eV beyond the gap, which wasn't calculated.", "The highest power factor is sought among the dopings of 10¹⁷ to 10²¹ per cm³ that give the coefficient the carriers' own sign, and leave the Fermi level within 0.5 eV of the gap. At 600 and 900 K it is still rising at one of those limits. At 600 and 900 K its coefficient is under 100 μV/K in size, so the carriers' own conduction of heat would leave a poor thermoelectric."]}, "run_times": {"this_property": ["r²SCAN single point, 2 runs (8 atoms): 8 s (75 k-points) and 12 s (200 k-points) on 4 vCPUs (AMD EPYC).", "r²SCAN single point with band energies, 2 runs (8 atoms, 147 k-points): 12 s (bands at 7 k-points) and 22 s (bands at 70 k-points) on 4 vCPUs (AMD EPYC).", "r²SCAN+SOC single point with band energies, 7 runs (8 atoms, 5×5×5 k-mesh): from 11 s (bands at 5 k-points) to 38 s (bands at 101 k-points) on 16 vCPUs (AMD EPYC), summing to 2.2 min.", "Gaussian-process model of a hybrid's correction to the bands, 3 runs: 1 to 2 s each on 4 vCPUs (AMD EPYC), summing to 5 s.", "HSE06+SOC single point with band energies, 2 runs (8 atoms, 16 k-points, light settings): 1.9 min (bands at 14 k-points) and 2.4 min (bands at 18 k-points) on 16 vCPUs (AMD EPYC).", "BoltzTraP2, band interpolation and Boltzmann transport (8 atoms, 12 bands, 181 irreducible k-points): 10 s on 4 vCPUs (AMD EPYC).", "BoltzTraP2, band interpolation and search for valleys (8 atoms, 12 bands, 181 irreducible k-points): 8 s on 4 vCPUs (AMD EPYC).", "Together these used 1.8 vCPU-hours."]}}